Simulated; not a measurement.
{"formula": "Mo5Ge3", "space_group": "I4/mcm", "property": "lattice thermal conductivity", "of": {"temperature_K": 300}, "method": {"name": "the phonons' Boltzmann equation with three-phonon, four-phonon and isotope scattering but none by electrons, and wave-like tunnelling between branches, on forces from r²SCAN", "program": "The DFT code, phono3py 4.13 and FourPhonon 1.3, with our own scripts for the force constants", "known_error": "In our test on six metals, against the lattice's part in published calculations that have the electrons' scattering, three came within 15% and three were about 2 to 4 times too high, and four carbides and nitrides that we checked for their high values were 4 to 9 times too high."}, "notes": ["The conductivity is a mean over directions, for the perfect lattice as it is at 0 K, whether or not that survives to this temperature.", "The force constants were fitted to the forces in 68 randomly displaced supercells, without the long-range forces of Born charges, which need a gap.", "In r²SCAN the crystal has no gap, or one of under 0.1 eV. Heat that electrons carry, which is most of a good metal's, is left out, and so is their scattering of phonons. In our test, InAs, InSb and black phosphorus, whose calculated gaps are under 0.1 eV, came within 13% of their measured conductivities. Cu, TiC and θ-TaN came within 15% of the lattice's part in published calculations that have that scattering, but W was 4 times as high. Al was about 2 to 3.5 times as high as published even without it. TiN, HfN, TaC and NbC, which were checked for their high values, were 4 to 9 times as high as published lattice parts.", "The strongest bonds set the cubic forces' share, which says little of a loosely held atom.", "The carriers' medians are weighted by the heat that each mode carries, and that of the free path needn't be the product of the other two. These medians follow whichever modes still carry the heat, so more scattering can raise them.", "Branches are counted from the lowest at each wavevector.", "The phonons' mesh has 450 wavevectors, and a listed mode's share of the heat is that of all its equivalent wavevectors together. The modes nearest Γ also stand for the longer waves that the mesh misses, so their shares, and those of the lowest frequencies, depend on the mesh.", "Tunnelling between branches is in the conductivity, and is left out of the shares of the heat and of the medians. Tunnelling isn't calculated again for any figure in grains, with one isotope or without four-phonon scattering.", "The grains' walls are taken to scatter every phonon.", "The heat capacity and the diffusivity too are the vibrations' alone.", "The supercells' electrons are smeared by 0.2 eV, which weakens any anomaly that comes from the Fermi surface.", "Wavevectors q are in the reciprocal axes of the conventional cell."], "structure": {"cell": {"a": 9.847, "c": 4.958}, "sites": [["Mo", "4b", 0, 0.5, 0.25], ["Mo", "16k", 0.0775, 0.23, 0], ["Ge", "4a", 0, 0, 0.25], ["Ge", "8h", 0.1678, 0.6678, 0]], "relaxed_in": "r²SCAN", "starting_structure": "a calculated one from the Materials Project"}, "values": {"conductivity_W_per_m_K": 8.0, "conductivity_by_axis_W_per_m_K": {"a": 7.2, "b": 7.2, "c": 9.6}, "isotopically_pure_conductivity_W_per_m_K": 8.7, "conductivity_in_100_nm_grains_W_per_m_K": 5.6, "lattice_thermal_diffusivity_mm2_per_s": 3.1, "isochoric_heat_capacity_MJ_per_m3_K": 2.57, "heat_carriers": {"median_free_path_nm": 27, "median_speed_km_per_s": 2.9, "median_lifetime_ps": 8.8, "percent_of_heat_capacity_that_carries_half_the_heat": 1.4}, "frequency_below_which_heat_is_carried_cm-1": {"50%": 82, "90%": 191}, "percent_of_heat_by_frequency_cm-1": {"0 to 25": 6, "25 to 50": 19, "50 to 75": 22, "75 to 100": 14, "100 to 125": 10, "125 to 150": 8, "150 to 175": 7, "175 to 200": 5, "200 to 225": 4, "over 225": 4}, "percent_of_heat_by_branch": {"1": 18, "2": 18, "3": 24, "4": 2, "5": 3, "6": 1, "7 to 48": 34}, "modes_that_carry_the_most_heat": [{"branch": 3, "at": "q = (1/5, 0, 0)", "equivalent_wavevectors": 4, "frequency_cm-1": 42, "speed_km_per_s": 6.1, "lifetime_ps": 41, "percent_of_heat": 5.4}, {"branch": 3, "at": "q = (1/5, 0, 1/9)", "equivalent_wavevectors": 8, "frequency_cm-1": 60, "speed_km_per_s": 5.7, "lifetime_ps": 23, "percent_of_heat": 4.9}, {"branch": 3, "at": "q = (1/5, 1/5, 1/9)", "equivalent_wavevectors": 8, "frequency_cm-1": 73, "speed_km_per_s": 5.6, "lifetime_ps": 15, "percent_of_heat": 2.6}, {"branch": 3, "at": "q = (0, 0, 1/9)", "equivalent_wavevectors": 2, "frequency_cm-1": 46, "speed_km_per_s": 5.9, "lifetime_ps": 34, "percent_of_heat": 2.4}, {"branch": 2, "at": "q = (1/5, 0, 0)", "equivalent_wavevectors": 4, "frequency_cm-1": 23, "speed_km_per_s": 3.4, "lifetime_ps": 58, "percent_of_heat": 2.3}, {"branch": 3, "at": "q = (1/5, 1/5, 0)", "equivalent_wavevectors": 4, "frequency_cm-1": 61, "speed_km_per_s": 6.1, "lifetime_ps": 20, "percent_of_heat": 2.3}, {"branch": 5, "at": "q = (2/5, 1/5, 1/9)", "equivalent_wavevectors": 16, "frequency_cm-1": 100, "speed_km_per_s": 4.5, "lifetime_ps": 10, "percent_of_heat": 2.0}, {"branch": 1, "at": "q = (1/5, 0, 0)", "equivalent_wavevectors": 4, "frequency_cm-1": 21, "speed_km_per_s": 3.1, "lifetime_ps": 57, "percent_of_heat": 1.9}], "heat_capacity_weighted_anharmonic_linewidth_percent_of_frequency": 0.7, "cubic_forces_at_classical_thermal_displacements_percent_of_harmonic": 13, "four_phonon_percent_of_heat_carrying_phonons_scattering": 5, "tunnelling_percent_of_conductivity": 5}, "ground_state": {"method": "r²SCAN", "program": "dft", "energy_above_hull_meV_per_atom": 47, "magnetic_order": "none"}, "notes_on_the_results": {"notes": ["The conductivity would be 5% higher without four-phonon scattering, and unchanged in the relaxation-time approximation.", "Our own correction for the longest sound waves, which phono3py's mesh samples poorly, gives 11% of the conductivity.", "A separate calculation of its harmonic spectrum, by frozen waves, found no imaginary mode at its own wavevectors."]}, "run_times": {"this_property": ["Drawing of randomly displaced supercells: 1 s on 4 vCPUs (AMD EPYC).", "r²SCAN single point, 72 runs: from 25 s (48 atoms, 30 k-points) to 3.4 min (80 atoms, 4×4×4 k-mesh) on 16 vCPUs, summing to 79 min.", "phono3py and FourPhonon, phonon Boltzmann transport with three-phonon scattering and randomly sampled four-phonon processes, after a fit of force constants to given forces (16 atoms, 450 three-phonon q-points): 3.0 min on 16 vCPUs (AMD EPYC).", "Together these used 22 vCPU-hours."]}}